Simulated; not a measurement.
{"formula": "ZnGa4Al7", "space_group": "P-3m1", "property": "plasma frequency and Fermi velocity", "method": {"name": "r²SCAN", "program": "The DFT code and BoltzTraP2 26.3.1", "known_error": "In our tests on 28 metals, its plasma frequencies missed the measured ones by 13% in the median and were mostly too high, most of all in the magnets Fe and FeSn, at 1.7 and 2.6 times the measured."}, "notes": ["BoltzTraP2 interpolated the bands from 16554 irreducible k-points. The sums over the Fermi surface are at 300 K, without spin–orbit coupling. The plasma frequency is Drude's, unscreened. All electrons are taken to have one mean free path λ, which isn't calculated. Correlations that make electrons heavier are left out."], "structure": {"cell": {"a": 2.856, "c": 27.479}, "sites": [["Zn", "1a", 0, 0, 0], ["Ga", "2d", "1/3", "2/3", 0.1637], ["Ga", "2d", "1/3", "2/3", 0.4154], ["Al", "1b", 0, 0, 0.5], ["Al", "2c", 0, 0, 0.2481], ["Al", "2d", "1/3", "2/3", 0.6691], ["Al", "2d", "1/3", "2/3", 0.9201]], "relaxed_in": "r²SCAN", "starting_structure": "a calculated one from the Alexandria database"}, "values": {"plasma_frequency_eV": 10.33, "rms_fermi_velocity_1e5_m_per_s": 13.5, "resistivity_times_mean_free_path_1e-16_ohm_m2": 6.58, "lowest_plasma_frequency_eV": 10.21, "highest_plasma_frequency_eV": 10.39, "resistivity_times_mean_free_path_along_best_axis_1e-16_ohm_m2": 6.35, "resistivity_times_mean_free_path_along_worst_axis_1e-16_ohm_m2": 7.1}, "ground_state": {"method": "r²SCAN", "program": "dft", "energy_above_hull_meV_per_atom": 69, "magnetic_order": "none"}, "notes_on_the_results": {"notes": ["The plasma frequency is 10.39 eV in the ab plane and 10.21 along c, with a root mean square of 10.33. On their own k-mesh, these sums have 0.36 states per eV and atom at the Fermi level.", "The resistivity times λ is 6.35 × 10⁻¹⁶ Ω m² in the ab plane and 7.10 along c, with a harmonic mean of 6.58."]}, "run_times": {"this_property": ["r²SCAN single point with band energies, 29 runs (12 atoms, 392 k-points): from 8 s (bands at 60 k-points) to 32 s (bands at 1,380 k-points) on 16 vCPUs (AMD EPYC), summing to 10 min.", "BoltzTraP2, band interpolation and Boltzmann transport, 5 runs (12 atoms): from 16 s (13 bands, 60 irreducible k-points) to 70 s (14 bands, 2,519 irreducible k-points) on 4 vCPUs (AMD EPYC), summing to 2.4 min.", "BoltzTraP2, band interpolation and Boltzmann transport, 2 runs (12 atoms, 14 bands): 2.6 min (6,389 irreducible k-points) and 36 min (16,554 irreducible k-points) on 32 vCPUs (AMD EPYC).", "Together these used 23 vCPU-hours."]}}